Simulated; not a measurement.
{"formula": "Pd8Ge2Bi", "space_group": "C2/m", "property": "optical response and colour of a metal", "method": {"name": "r²SCAN", "program": "dft", "known_error": "In our tests on 21 metals, its reflectance near 633 nm missed the measured one by 4 percentage points in the median, but by 19 to 28 in copper, TiN and AuAl₂, and in an earlier test by 38 in VN."}, "notes": ["The spectrum is that of independent particles, without local fields or spin–orbit coupling. The free electrons' damping isn't calculated, but taken as 0.1 eV. The transitions between bands are smeared by 0.1 eV, and their lifetimes, which would smooth peaks and dips, are left out.", "A reflectance is a flat surface's at normal incidence, and the colour is that of its mirror reflection in daylight. They and ε are means over polarisations. The film is free-standing and has that mean ε, and the sunlight is AM1.5G. The sphere is far smaller than the wavelength, and a value for a range is a mean over photon energy.", "The lowest plasmon is taken as the first energy at which ε₁ rises through zero with an ε₂ under 2, or under 5 if that zero is sharp."], "structure": {"cell": {"a": 14.952, "b": 3.935, "c": 6.463, "beta": 111.07}, "sites": [["Pd", "4i", 0.0954, 0, 0.4766], ["Pd", "4i", 0.177, 0, 0.9471], ["Pd", "4i", 0.3068, 0, 0.6984], ["Pd", "4i", 0.4647, 0, 0.2637], ["Ge", "4i", 0.3073, 0, 0.3128], ["Bi", "2a", 0, 0, 0]], "relaxed_in": "r²SCAN", "starting_structure": "a calculated one from the Alexandria database"}, "values": {"unscreened_plasma_energy_of_free_electrons_eV": 4.74, "least_unscreened_plasma_energy_over_polarisations_eV": 4.07, "polarisation_of_plasmon_and_onset": "in the direction in which the crystal conducts best", "lowest_plasmon_eV": null, "interband_onset_eV": null, "reflectance_percent": {"450 nm": 51, "550 nm": 55, "633 nm": 58, "650 nm": 58}, "permittivity_at_633_nm": {"ε1": -4.9, "ε2": 17}, "interband_ε2": {"0.5 eV": 74, "0.75 eV": 40, "1 eV": 30, "1.25 eV": 23, "1.5 eV": 22, "2 eV": 17, "3 eV": 11, "5 eV": 6.3}, "plasmonic_quality_−ε1/ε2_at_633_nm": 0.28, "colour_CIELAB": {"L*": 79, "a*": 0, "b*": 4, "C*": 4}, "sunlight_absorbed_by_an_opaque_piece_percent": 37, "daylight_through_a_10_nm_film_percent": 27, "width_of_hyperbolic_range_eV": 0.0, "absorption_of_a_small_sphere_in_water_um2_per_um3": {"400 to 700 nm": 19, "700 to 1350 nm": 5.5}, "mean_interband_ε2_from_800_to_2500_nm": 34}, "ground_state": {"method": "r²SCAN", "program": "dft", "energy_above_hull_meV_per_atom": 8, "magnetic_order": "none"}, "notes_on_the_results": {"notes": ["The free electrons' plasma energy is 4.74 eV (5.1 at 8° from c, 5.0 along b and 4.1 nearly perpendicular to the bc plane). The plasmon is given for light polarised in the direction in which the crystal conducts best. That polarisation's ε₁ first rises through zero at 7.24 eV, but with an ε₂ of 4.3 that is too damped to count as a plasmon. With such a loss a zero counts only if its width is under a fifth of its energy, and this one's width is more than that energy. That polarisation has no plasmon up to 24 eV.", "For light polarised in the direction in which the crystal conducts best, the ε₂ of the transitions between bands is already over 1 at 0.3 eV, the lowest energy that is looked at, so no onset is given.", "The absorption of a small sphere of it in water has no strong, clear peak between 0.5 and 5 eV, but rises to 69 μm² per μm³ by 5 eV. The sphere's plasmon needs ε₁ near −3.5 and a small ε₂.", "From 6.41 eV to 7.43 eV, ε₁ is negative for one polarisation and positive for another, and that is the widest of several such stretches. But to count as hyperbolic it has to be larger in size than ε₂ in both, and no such range is 0.05 eV wide. Within that stretch it comes nearest at 6.92 eV, where ε is −0.38 + 4.5i at 30° from c and 0.36 + 4.2i at 51° from a."]}, "run_times": {"this_property": ["r²SCAN single point with independent-particle optics (11 atoms, 384 k-points, 189 bands, k·p interpolation between the k-points): 88 s on 16 vCPUs (AMD EPYC)."]}}